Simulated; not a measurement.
{"material": "amorphous Ta₀.₆Si₀.₄O₁.₆₇N₀.₄₂ on GaN", "family": "amorphous insulators on GaN and silicon carbide", "design": {"channel": "GaN", "host": "Ta", "guest": "Si", "share": 0.4, "nitrogen": 0.2}, "what": "one periodic stack of amorphous Ta₀.₆Si₀.₄O₁.₆₇N₀.₄₂ and GaN(0001), with two interfaces", "formula": "Ga120Ta21H18N137O64Si14", "method": "Quenched from the melt with the learned potential PET-MAD, and partly relaxed in r²SCAN with the channel's inner planes held. The barriers use this stack's line-up, HSE06 edges for the channel, and dielectric-dependent PBE0 edges for the vibrating glass. The channel is two mirrored halves, whose backs are capped with hydrogen and face each other across a gap.", "check_against_measurements": {"summary": "Barriers for holes were compared with 18 photoemission values from three groups, mostly of simple oxides on GaN. A change of insulator within one group's values was 0.63 eV off, against 1.03 eV for predicting no change, but among the metal oxides alone it was hardly better than predicting no change. Barriers for electrons failed the same check (1.6 eV off, no better than no change), and oxynitrides, the interface's own dipole and the other properties are unchecked.", "properties": {"barrier for holes": {"bar": "missed, with an error in a change of 0.63 eV, where 0.5 was allowed and predicting no change gives 1.03", "least_change_taken_as_resolved": "0.65 eV"}}, "failed": {"barrier for electrons": "an error in a change of 1.63 eV, against a bar of 0.50 and 1.60 for predicting no change"}}, "caveats": ["The hybrid's gaps of these glasses can miss those of real films by about 2 eV either way. Silica's is 9.9 eV against a measured 8.9 (Afanas'ev and Stesmans, 2000), and MgO's barriers on GaN are 2.3 eV for holes and 0.1 for electrons, against a measured 1.2 and 2.8 (Supardan and colleagues, 2019)."], "caution": "Some of these results are doubtful; see the notes after them.", "against_photoemission": "This very pair wasn't compared. In the check's Ta₂O₅ on GaN, the insulator's conduction edge over the channel's valence edge is 0.78 eV above one group's measured value, and the barrier for holes is 0.44 eV above one group's measured value. Nitrogen moves the valence edge, and this design may miss by another amount.", "quench_ps": 13.8, "barriers_ev": {"electrons": 0.754, "holes": 1.01}, "r2scan_gap_at_one_k_point_ev": 1.679, "largest_force_left_ev_angstrom": 0.066, "structure_from_learned_potential": {"lattice_angstrom": [[9.567, 5.524, 0.0], [-9.567, 5.524, 0.0], [0.0, 0.0, 46.071]], "sites_fractional": [["Ga", 0.9949, 0.4946, 0.6092], ["Ga", 0.1461, 0.826, 0.6079], ["Ga", 0.9985, 0.0047, 0.6072], ["Ga", 0.1581, 0.3301, 0.6099], ["Ga", 0.3301, 0.6748, 0.6089], ["Ga", 0.3271, 0.1677, 0.6084], ["Ga", 0.4985, 0.4999, 0.604], ["Ga", 0.6595, 0.8379, 0.6143], ["Ga", 0.4977, 0.0039, 0.6059], ["Ga", 0.6663, 0.3403, 0.6096], ["Ga", 0.8456, 0.6736, 0.6086], ["Ga", 0.8284, 0.1661, 0.6087], ["N", 0.1585, 0.6651, 0.5954], ["N", 0.3218, 0.9957, 0.5962], ["N", 0.1649, 0.1717, 0.5932], ["N", 0.33, 0.5025, 0.5974], ["N", 0.5004, 0.8344, 0.594], ["N", 0.497, 0.3331, 0.5944], ["N", 0.6695, 0.6707, 0.5993], ["N", 0.825, 0.9956, 0.5962], ["N", 0.6653, 0.1749, 0.5946], ["N", 0.8334, 0.5031, 0.5948], ["N", 0.9951, 0.8408, 0.5914], ["N", 0.9971, 0.3313, 0.594], ["Ga", 0.1651, 0.6662, 0.5528], ["Ga", 0.331, 0.9992, 0.5529], ["Ga", 0.1662, 0.1674, 0.5521], ["Ga", 0.3308, 0.4996, 0.5529], ["Ga", 0.5011, 0.8332, 0.5526], ["Ga", 0.4999, 0.3319, 0.552], ["Ga", 0.6692, 0.6699, 0.5534], ["Ga", 0.8317, 0.9989, 0.5535], ["Ga", 0.6676, 0.1686, 0.5525], ["Ga", 0.8337, 0.5001, 0.5527], ["Ga", 0.0, 0.8348, 0.5508], ["Ga", 0.9998, 0.3328, 0.5525], ["N", 0.0, 0.5, 0.5387], ["N", 0.1667, 0.8333, 0.5387], ["N", 0.0, 0.0, 0.5387], ["N", 0.1667, 0.3333, 0.5387], ["N", 0.3333, 0.6667, 0.5387], ["N", 0.3333, 0.1667, 0.5387], ["N", 0.5, 0.5, 0.5387], ["N", 0.6667, 0.8333, 0.5387], ["N", 0.5, 0.0, 0.5387], ["N", 0.6667, 0.3333, 0.5387], ["N", 0.8333, 0.6667, 0.5387], ["N", 0.8333, 0.1667, 0.5387], ["Ga", 0.0, 0.5, 0.4963], ["Ga", 0.1667, 0.8333, 0.4963], ["Ga", 0.0, 0.0, 0.4963], ["Ga", 0.1667, 0.3333, 0.4963], ["Ga", 0.3333, 0.6667, 0.4963], ["Ga", 0.3333, 0.1667, 0.4963], ["Ga", 0.5, 0.5, 0.4963], ["Ga", 0.6667, 0.8333, 0.4963], ["Ga", 0.5, 0.0, 0.4963], ["Ga", 0.6667, 0.3333, 0.4963], ["Ga", 0.8333, 0.6667, 0.4963], ["Ga", 0.8333, 0.1667, 0.4963], ["N", 0.1667, 0.6667, 0.4824], ["N", 0.3333, 1.0, 0.4824], ["N", 0.1667, 0.1667, 0.4824], ["N", 0.3333, 0.5, 0.4824], ["N", 0.5, 0.8333, 0.4824], ["N", 0.5, 0.3333, 0.4824], ["N", 0.6667, 0.6667, 0.4824], ["N", 0.8333, 1.0, 0.4824], ["N", 0.6667, 0.1667, 0.4824], ["N", 0.8333, 0.5, 0.4824], ["N", 0.0, 0.8333, 0.4824], ["N", 1.0, 0.3333, 0.4824], ["Ga", 0.1667, 0.6667, 0.4399], ["Ga", 0.3333, 1.0, 0.4399], ["Ga", 0.1667, 0.1667, 0.4399], ["Ga", 0.3333, 0.5, 0.4399], ["Ga", 0.5, 0.8333, 0.4399], ["Ga", 0.5, 0.3333, 0.4399], ["Ga", 0.6667, 0.6667, 0.4399], ["Ga", 0.8333, 1.0, 0.4399], ["Ga", 0.6667, 0.1667, 0.4399], ["Ga", 0.8333, 0.5, 0.4399], ["Ga", 0.0, 0.8333, 0.4399], ["Ga", 1.0, 0.3333, 0.4399], ["N", 0.0, 0.5, 0.426], ["N", 0.1667, 0.8333, 0.426], ["N", 0.0, 0.0, 0.426], ["N", 0.1667, 0.3333, 0.426], ["N", 0.3333, 0.6667, 0.426], ["N", 0.3333, 0.1667, 0.426], ["N", 0.5, 0.5, 0.426], ["N", 0.6667, 0.8333, 0.426], ["N", 0.5, 0.0, 0.426], ["N", 0.6667, 0.3333, 0.426], ["N", 0.8333, 0.6667, 0.426], ["N", 0.8333, 0.1667, 0.426], ["Ga", 0.0, 0.5, 0.3835], ["Ga", 0.1667, 0.8333, 0.3835], ["Ga", 0.0, 0.0, 0.3835], ["Ga", 0.1667, 0.3333, 0.3835], ["Ga", 0.3333, 0.6667, 0.3835], ["Ga", 0.3333, 0.1667, 0.3835], ["Ga", 0.5, 0.5, 0.3835], ["Ga", 0.6667, 0.8333, 0.3835], ["Ga", 0.5, 0.0, 0.3835], ["Ga", 0.6667, 0.3333, 0.3835], ["Ga", 0.8333, 0.6667, 0.3835], ["Ga", 0.8333, 0.1667, 0.3835], ["N", 0.1667, 0.6667, 0.3696], ["N", 0.3333, 1.0, 0.3696], ["N", 0.1667, 0.1667, 0.3696], ["N", 0.3333, 0.5, 0.3696], ["N", 0.5, 0.8333, 0.3696], ["N", 0.5, 0.3333, 0.3696], ["N", 0.6667, 0.6667, 0.3696], ["N", 0.8333, 1.0, 0.3696], ["N", 0.6667, 0.1667, 0.3696], ["N", 0.8333, 0.5, 0.3696], ["N", 0.0, 0.8333, 0.3696], ["N", 1.0, 0.3333, 0.3696], ["H", 0.3333, 1.0, 0.3475], ["H", 0.1667, 0.1667, 0.3475], ["H", 0.3333, 0.5, 0.3475], ["H", 0.5, 0.8333, 0.3475], ["H", 0.6667, 0.6667, 0.3475], ["H", 0.6667, 0.1667, 0.3475], ["H", 0.8333, 0.5, 0.3475], ["H", 0.0, 0.8333, 0.3475], ["H", 1.0, 0.3333, 0.3475], ["Ga", 0.0066, 0.5013, 0.001], ["Ga", 0.17, 0.8318, 0.9999], ["Ga", 0.0018, 0.0014, 0.0018], ["Ga", 0.1761, 0.3376, 0.9958], ["Ga", 0.334, 0.6684, 0.002], ["Ga", 0.3282, 0.1589, 0.9984], ["Ga", 0.501, 0.4978, 0.9999], ["Ga", 0.6729, 0.8355, 0.0011], ["Ga", 0.5037, 0.998, 0.0004], ["Ga", 0.6707, 0.3327, 0.9995], ["Ga", 0.8378, 0.6687, 0.0005], ["Ga", 0.8391, 0.1675, 0.0004], ["N", 0.1687, 0.6682, 0.0158], ["N", 0.3369, 0.9989, 0.0138], ["N", 0.1687, 0.1694, 0.0134], ["N", 0.338, 0.5024, 0.0137], ["N", 0.5047, 0.8322, 0.0148], ["N", 0.4987, 0.3272, 0.0123], ["N", 0.6683, 0.6653, 0.0137], ["N", 0.8365, 0.001, 0.0152], ["N", 0.6714, 0.1681, 0.0132], ["N", 0.8368, 0.4999, 0.0136], ["N", 0.0029, 0.8341, 0.0142], ["N", 0.0078, 0.334, 0.0129], ["Ga", 0.1669, 0.6672, 0.0571], ["Ga", 0.3337, 0.9999, 0.056], ["Ga", 0.1675, 0.1682, 0.0557], ["Ga", 0.3334, 0.4997, 0.056], ["Ga", 0.5006, 0.8331, 0.0567], ["Ga", 0.4994, 0.3318, 0.0556], ["Ga", 0.6665, 0.6664, 0.0562], ["Ga", 0.8337, 0.0002, 0.057], ["Ga", 0.6674, 0.167, 0.056], ["Ga", 0.834, 0.5, 0.0562], ["Ga", 0.0006, 0.8333, 0.0564], ["Ga", 0.0021, 0.3335, 0.0556], ["N", 0.0, 0.5, 0.0703], ["N", 0.1667, 0.8333, 0.0703], ["N", 0.0, 0.0, 0.0703], ["N", 0.1667, 0.3333, 0.0703], ["N", 0.3333, 0.6667, 0.0703], ["N", 0.3333, 0.1667, 0.0703], ["N", 0.5, 0.5, 0.0703], ["N", 0.6667, 0.8333, 0.0703], ["N", 0.5, 0.0, 0.0703], ["N", 0.6667, 0.3333, 0.0703], ["N", 0.8333, 0.6667, 0.0703], ["N", 0.8333, 0.1667, 0.0703], ["Ga", 0.0, 0.5, 0.1127], ["Ga", 0.1667, 0.8333, 0.1127], ["Ga", 0.0, 0.0, 0.1127], ["Ga", 0.1667, 0.3333, 0.1127], ["Ga", 0.3333, 0.6667, 0.1127], ["Ga", 0.3333, 0.1667, 0.1127], ["Ga", 0.5, 0.5, 0.1127], ["Ga", 0.6667, 0.8333, 0.1127], ["Ga", 0.5, 0.0, 0.1127], ["Ga", 0.6667, 0.3333, 0.1127], ["Ga", 0.8333, 0.6667, 0.1127], ["Ga", 0.8333, 0.1667, 0.1127], ["N", 0.1667, 0.6667, 0.1266], ["N", 0.3333, 1.0, 0.1266], ["N", 0.1667, 0.1667, 0.1266], ["N", 0.3333, 0.5, 0.1266], ["N", 0.5, 0.8333, 0.1266], ["N", 0.5, 0.3333, 0.1266], ["N", 0.6667, 0.6667, 0.1266], ["N", 0.8333, 1.0, 0.1266], ["N", 0.6667, 0.1667, 0.1266], ["N", 0.8333, 0.5, 0.1266], ["N", 0.0, 0.8333, 0.1266], ["N", 1.0, 0.3333, 0.1266], ["Ga", 0.1667, 0.6667, 0.1691], ["Ga", 0.3333, 1.0, 0.1691], ["Ga", 0.1667, 0.1667, 0.1691], ["Ga", 0.3333, 0.5, 0.1691], ["Ga", 0.5, 0.8333, 0.1691], ["Ga", 0.5, 0.3333, 0.1691], ["Ga", 0.6667, 0.6667, 0.1691], ["Ga", 0.8333, 1.0, 0.1691], ["Ga", 0.6667, 0.1667, 0.1691], ["Ga", 0.8333, 0.5, 0.1691], ["Ga", 0.0, 0.8333, 0.1691], ["Ga", 1.0, 0.3333, 0.1691], ["N", 0.0, 0.5, 0.183], ["N", 0.1667, 0.8333, 0.183], ["N", 0.0, 0.0, 0.183], ["N", 0.1667, 0.3333, 0.183], ["N", 0.3333, 0.6667, 0.183], ["N", 0.3333, 0.1667, 0.183], ["N", 0.5, 0.5, 0.183], ["N", 0.6667, 0.8333, 0.183], ["N", 0.5, 0.0, 0.183], ["N", 0.6667, 0.3333, 0.183], ["N", 0.8333, 0.6667, 0.183], ["N", 0.8333, 0.1667, 0.183], ["Ga", 0.0, 0.5, 0.2255], ["Ga", 0.1667, 0.8333, 0.2255], ["Ga", 0.0, 0.0, 0.2255], ["Ga", 0.1667, 0.3333, 0.2255], ["Ga", 0.3333, 0.6667, 0.2255], ["Ga", 0.3333, 0.1667, 0.2255], ["Ga", 0.5, 0.5, 0.2255], ["Ga", 0.6667, 0.8333, 0.2255], ["Ga", 0.5, 0.0, 0.2255], ["Ga", 0.6667, 0.3333, 0.2255], ["Ga", 0.8333, 0.6667, 0.2255], ["Ga", 0.8333, 0.1667, 0.2255], ["N", 0.1667, 0.6667, 0.2394], ["N", 0.3333, 1.0, 0.2394], ["N", 0.1667, 0.1667, 0.2394], ["N", 0.3333, 0.5, 0.2394], ["N", 0.5, 0.8333, 0.2394], ["N", 0.5, 0.3333, 0.2394], ["N", 0.6667, 0.6667, 0.2394], ["N", 0.8333, 1.0, 0.2394], ["N", 0.6667, 0.1667, 0.2394], ["N", 0.8333, 0.5, 0.2394], ["N", 0.0, 0.8333, 0.2394], ["N", 1.0, 0.3333, 0.2394], ["H", 0.3333, 1.0, 0.2615], ["H", 0.1667, 0.1667, 0.2615], ["H", 0.3333, 0.5, 0.2615], ["H", 0.5, 0.8333, 0.2615], ["H", 0.6667, 0.6667, 0.2615], ["H", 0.6667, 0.1667, 0.2615], ["H", 0.8333, 0.5, 0.2615], ["H", 0.0, 0.8333, 0.2615], ["H", 1.0, 0.3333, 0.2615], ["Ta", 0.8261, 0.0315, 0.8178], ["O", 0.4895, 0.2954, 0.8511], ["O", 0.9506, 0.9531, 0.9096], ["O", 0.3071, 0.9925, 0.7245], ["Si", 0.2645, 0.8516, 0.7053], ["Ta", 0.2497, 0.3698, 0.7732], ["N", 0.9784, 0.722, 0.8428], ["O", 0.6732, 0.9541, 0.9127], ["Ta", 0.6443, 0.4542, 0.8713], ["N", 0.2645, 0.2283, 0.749], ["O", 0.2103, 0.0803, 0.904], ["N", 0.4624, 0.7744, 0.7613], ["O", 0.1332, 0.2902, 0.6498], ["O", 0.9786, 0.4451, 0.6472], ["Si", 0.117, 0.0912, 0.8183], ["O", 0.1951, 0.2517, 0.8062], ["O", 0.5169, 0.006, 0.6443], ["O", 0.7114, 0.8796, 0.8411], ["O", 0.3173, 0.199, 0.6469], ["Ta", 0.8396, 0.0183, 0.9354], ["O", 0.421, 0.8181, 0.8257], ["O", 0.2686, 0.0978, 0.9602], ["N", 0.7078, 0.008, 0.783], ["N", 0.1493, 0.816, 0.9588], ["Ta", 0.9827, 0.6491, 0.8796], ["N", 0.174, 0.1482, 0.6958], ["N", 0.7176, 0.763, 0.7718], ["Si", 0.4697, 0.8596, 0.6602], ["O", 0.9823, 0.7329, 0.6399], ["Si", 0.1073, 0.5348, 0.7291], ["Ta", 0.3649, 0.7988, 0.8716], ["O", 0.519, 0.9778, 0.9617], ["O", 0.5055, 0.3, 0.7026], ["O", 0.9677, 0.9442, 0.7442], ["N", 0.2321, 0.7064, 0.724], ["N", 0.2411, 0.3678, 0.9571], ["Ta", 0.9197, 0.3027, 0.6748], ["O", 0.7922, 0.5703, 0.9023], ["O", 0.2547, 0.5218, 0.8], ["O", 0.6594, 0.6202, 0.857], ["O", 0.769, 0.3117, 0.6906], ["O", 0.8134, 0.6552, 0.9603], ["O", 0.9357, 0.1581, 0.703], ["Si", 0.3714, 0.6786, 0.7313], ["Si", 0.1636, 0.163, 0.6587], ["O", 0.5369, 0.6434, 0.8141], ["O", 0.6948, 0.8653, 0.961], ["Si", 0.6864, 0.1513, 0.793], ["O", 0.8595, 0.1554, 0.9609], ["O", 0.8651, 0.8174, 0.6836], ["O", 0.0625, 0.437, 0.7018], ["O", 0.0575, 0.2675, 0.7571], ["O", 0.4539, 0.4933, 0.7691], ["O", 0.0251, 0.0992, 0.8472], ["Ta", 0.6675, 0.763, 0.6909], ["O", 0.4885, 0.6534, 0.9296], ["Ta", 0.0772, 0.1248, 0.8883], ["Ta", 0.1253, 0.9595, 0.9383], ["Ta", 0.3259, 0.7107, 0.7955], ["N", 0.956, 0.1869, 0.9054], ["Ta", 0.8017, 0.469, 0.7659], ["O", 0.1656, 0.7302, 0.7976], ["O", 0.237, 0.5358, 0.9133], ["O", 0.831, 0.158, 0.6477], ["O", 0.7245, 0.2733, 0.7691], ["O", 0.3339, 0.7244, 0.6465], ["O", 0.4228, 0.9944, 0.8636], ["O", 0.1791, 0.6886, 0.865], ["N", 0.3588, 0.8156, 0.912], ["Ta", 0.6829, 0.5005, 0.9401], ["Si", 0.9663, 0.7514, 0.6752], ["O", 0.5296, 0.417, 0.9073], ["Ta", 0.4186, 0.1137, 0.8361], ["Si", 0.5915, 0.7123, 0.8461], ["Ta", 0.3335, 0.1732, 0.7177], ["O", 0.9866, 0.9852, 0.9608], ["O", 0.0442, 0.016, 0.6455], ["Si", 0.5982, 0.5976, 0.7861], ["O", 0.691, 0.3583, 0.9586], ["N", 0.8117, 0.2088, 0.8205], ["Si", 0.8875, 0.3779, 0.8364], ["O", 0.0764, 0.789, 0.9072], ["O", 0.4749, 0.7043, 0.8677], ["O", 0.9413, 0.7269, 0.7817], ["N", 0.2368, 0.0466, 0.8245], ["O", 0.9825, 0.5147, 0.7502], ["N", 0.7843, 0.4188, 0.857], ["N", 0.6121, 0.8253, 0.6567], ["Ta", 0.3568, 0.4556, 0.9271], ["O", 0.0493, 0.5265, 0.9621], ["O", 0.6818, 0.5121, 0.7906], ["Ta", 0.6922, 0.4382, 0.6865], ["Ta", 0.5105, 0.8368, 0.9375], ["O", 0.7258, 0.4801, 0.7328], ["Si", 0.0081, 0.679, 0.8103], ["Ta", 0.0668, 0.3882, 0.8942], ["O", 0.3271, 0.701, 0.9625], ["Ta", 0.0453, 0.1331, 0.7291], ["O", 0.521, 0.4809, 0.9595], ["O", 0.5311, 0.1125, 0.8045], ["O", 0.8817, 0.5935, 0.6873], ["O", 0.2444, 0.5168, 0.7435], ["O", 0.0105, 0.5227, 0.9075], ["O", 0.6947, 0.8891, 0.725], ["Si", 0.6445, 0.8629, 0.7588], ["O", 0.63, 0.5793, 0.6839], ["O", 0.2204, 0.3252, 0.8914], ["N", 0.9611, 0.9845, 0.7995], ["O", 0.1289, 0.8294, 0.6866], ["Si", 0.8995, 0.85, 0.7738], ["N", 0.0248, 0.3967, 0.8557], ["O", 0.4694, 0.6694, 0.7073], ["Ta", 0.1671, 0.6712, 0.9377], ["O", 0.4142, 0.8881, 0.691], ["O", 0.6639, 0.399, 0.6469], ["O", 0.9259, 0.4995, 0.8077]]}, "structure_after_r2scan": {"lattice_angstrom": [[9.567, 5.524, 0.0], [-9.567, 5.524, 0.0], [0.0, 0.0, 46.071]], "sites_fractional": [["Ga", 0.9949, 0.4932, 0.6099], ["Ga", 0.1476, 0.8256, 0.6079], ["Ga", 0.9983, 0.003, 0.6073], ["Ga", 0.1582, 0.3285, 0.6103], ["Ga", 0.33, 0.6735, 0.6092], ["Ga", 0.3271, 0.1664, 0.6086], ["Ga", 0.4985, 0.4991, 0.6047], ["Ga", 0.6592, 0.8363, 0.6145], ["Ga", 0.4981, 0.0031, 0.6064], ["Ga", 0.6662, 0.3397, 0.61], ["Ga", 0.8459, 0.6726, 0.6089], ["Ga", 0.8286, 0.1649, 0.6091], ["N", 0.1585, 0.6641, 0.5956], ["N", 0.3227, 0.9952, 0.5962], ["N", 0.1649, 0.1706, 0.5933], ["N", 0.3299, 0.5014, 0.5975], ["N", 0.5003, 0.8336, 0.5942], ["N", 0.4969, 0.3324, 0.5947], ["N", 0.6695, 0.6698, 0.5993], ["N", 0.825, 0.9948, 0.5962], ["N", 0.6656, 0.1741, 0.5949], ["N", 0.8337, 0.5021, 0.5951], ["N", 0.9961, 0.8395, 0.5916], ["N", 0.9973, 0.3302, 0.5944], ["Ga", 0.165, 0.6659, 0.553], ["Ga", 0.3312, 0.999, 0.553], ["Ga", 0.1663, 0.1673, 0.5522], ["Ga", 0.3309, 0.4995, 0.5531], ["Ga", 0.5011, 0.8333, 0.5527], ["Ga", 0.4999, 0.3319, 0.5522], ["Ga", 0.6692, 0.6697, 0.5535], ["Ga", 0.8316, 0.9989, 0.5536], ["Ga", 0.6676, 0.1686, 0.5528], ["Ga", 0.8338, 0.5, 0.553], ["Ga", 0.0001, 0.8347, 0.5509], ["Ga", 0.9997, 0.3327, 0.5528], ["N", 0.0, 0.5, 0.5387], ["N", 0.1667, 0.8333, 0.5387], ["N", 0.0, 0.0, 0.5387], ["N", 0.1667, 0.3333, 0.5387], ["N", 0.3333, 0.6667, 0.5387], ["N", 0.3333, 0.1667, 0.5387], ["N", 0.5, 0.5, 0.5387], ["N", 0.6667, 0.8333, 0.5387], ["N", 0.5, 0.0, 0.5387], ["N", 0.6667, 0.3333, 0.5387], ["N", 0.8333, 0.6667, 0.5387], ["N", 0.8333, 0.1667, 0.5387], ["Ga", 0.0, 0.5, 0.4963], ["Ga", 0.1667, 0.8333, 0.4963], ["Ga", 0.0, 0.0, 0.4963], ["Ga", 0.1667, 0.3333, 0.4963], ["Ga", 0.3333, 0.6667, 0.4963], ["Ga", 0.3333, 0.1667, 0.4963], ["Ga", 0.5, 0.5, 0.4963], ["Ga", 0.6667, 0.8333, 0.4963], ["Ga", 0.5, 0.0, 0.4963], ["Ga", 0.6667, 0.3333, 0.4963], ["Ga", 0.8333, 0.6667, 0.4963], ["Ga", 0.8333, 0.1667, 0.4963], ["N", 0.1667, 0.6667, 0.4824], ["N", 0.3333, 1.0, 0.4824], ["N", 0.1667, 0.1667, 0.4824], ["N", 0.3333, 0.5, 0.4824], ["N", 0.5, 0.8333, 0.4824], ["N", 0.5, 0.3333, 0.4824], ["N", 0.6667, 0.6667, 0.4824], ["N", 0.8333, 1.0, 0.4824], ["N", 0.6667, 0.1667, 0.4824], ["N", 0.8333, 0.5, 0.4824], ["N", 0.0, 0.8333, 0.4824], ["N", 1.0, 0.3333, 0.4824], ["Ga", 0.1667, 0.6667, 0.4399], ["Ga", 0.3333, 1.0, 0.4399], ["Ga", 0.1667, 0.1667, 0.4399], ["Ga", 0.3333, 0.5, 0.4399], ["Ga", 0.5, 0.8333, 0.4399], ["Ga", 0.5, 0.3333, 0.4399], ["Ga", 0.6667, 0.6667, 0.4399], ["Ga", 0.8333, 1.0, 0.4399], ["Ga", 0.6667, 0.1667, 0.4399], ["Ga", 0.8333, 0.5, 0.4399], ["Ga", 0.0, 0.8333, 0.4399], ["Ga", 1.0, 0.3333, 0.4399], ["N", 0.0, 0.5, 0.426], ["N", 0.1667, 0.8333, 0.426], ["N", 0.0, 0.0, 0.426], ["N", 0.1667, 0.3333, 0.426], ["N", 0.3333, 0.6667, 0.426], ["N", 0.3333, 0.1667, 0.426], ["N", 0.5, 0.5, 0.426], ["N", 0.6667, 0.8333, 0.426], ["N", 0.5, 0.0, 0.426], ["N", 0.6667, 0.3333, 0.426], ["N", 0.8333, 0.6667, 0.426], ["N", 0.8333, 0.1667, 0.426], ["Ga", 0.0, 0.5, 0.3835], ["Ga", 0.1667, 0.8333, 0.3835], ["Ga", 0.0, 0.0, 0.3835], ["Ga", 0.1667, 0.3333, 0.3835], ["Ga", 0.3333, 0.6667, 0.3835], ["Ga", 0.3333, 0.1667, 0.3835], ["Ga", 0.5, 0.5, 0.3835], ["Ga", 0.6667, 0.8333, 0.3835], ["Ga", 0.5, 0.0, 0.3835], ["Ga", 0.6667, 0.3333, 0.3835], ["Ga", 0.8333, 0.6667, 0.3835], ["Ga", 0.8333, 0.1667, 0.3835], ["N", 0.1667, 0.6667, 0.3696], ["N", 0.3333, 1.0, 0.3696], ["N", 0.1667, 0.1667, 0.3696], ["N", 0.3333, 0.5, 0.3696], ["N", 0.5, 0.8333, 0.3696], ["N", 0.5, 0.3333, 0.3696], ["N", 0.6667, 0.6667, 0.3696], ["N", 0.8333, 1.0, 0.3696], ["N", 0.6667, 0.1667, 0.3696], ["N", 0.8333, 0.5, 0.3696], ["N", 0.0, 0.8333, 0.3696], ["N", 1.0, 0.3333, 0.3696], ["H", 0.3333, 1.0, 0.3475], ["H", 0.1667, 0.1667, 0.3475], ["H", 0.3333, 0.5, 0.3475], ["H", 0.5, 0.8333, 0.3475], ["H", 0.6667, 0.6667, 0.3475], ["H", 0.6667, 0.1667, 0.3475], ["H", 0.8333, 0.5, 0.3475], ["H", 0.0, 0.8333, 0.3475], ["H", 1.0, 0.3333, 0.3475], ["Ga", 0.0067, 0.5015, 0.0011], ["Ga", 0.1704, 0.8314, 0.0], ["Ga", 0.0016, 0.0002, 0.0019], ["Ga", 0.1761, 0.3369, 0.996], ["Ga", 0.3341, 0.6684, 0.0017], ["Ga", 0.3279, 0.1582, 0.9985], ["Ga", 0.5013, 0.4974, 0.0002], ["Ga", 0.6731, 0.8352, 0.0011], ["Ga", 0.5041, 0.9975, 0.0002], ["Ga", 0.6709, 0.3324, 0.9999], ["Ga", 0.8375, 0.6679, 0.0009], ["Ga", 0.8397, 0.1669, 0.0003], ["N", 0.1694, 0.6678, 0.0158], ["N", 0.3376, 0.9986, 0.0137], ["N", 0.1687, 0.1688, 0.0135], ["N", 0.3383, 0.5024, 0.0136], ["N", 0.5049, 0.832, 0.0148], ["N", 0.4988, 0.3267, 0.0126], ["N", 0.6684, 0.6651, 0.0139], ["N", 0.8368, 0.0006, 0.0153], ["N", 0.6719, 0.1675, 0.0132], ["N", 0.8372, 0.4997, 0.0138], ["N", 0.0031, 0.8333, 0.0144], ["N", 0.0079, 0.3341, 0.0129], ["Ga", 0.167, 0.6672, 0.0571], ["Ga", 0.3338, 0.9999, 0.056], ["Ga", 0.1673, 0.168, 0.0558], ["Ga", 0.3334, 0.4999, 0.0559], ["Ga", 0.5005, 0.833, 0.0566], ["Ga", 0.4992, 0.3317, 0.0556], ["Ga", 0.6665, 0.6665, 0.0563], ["Ga", 0.8337, 0.0002, 0.0569], ["Ga", 0.6674, 0.1667, 0.056], ["Ga", 0.8341, 0.5, 0.0563], ["Ga", 0.0006, 0.8333, 0.0565], ["Ga", 0.0021, 0.3335, 0.0556], ["N", 0.0, 0.5, 0.0703], ["N", 0.1667, 0.8333, 0.0703], ["N", 0.0, 0.0, 0.0703], ["N", 0.1667, 0.3333, 0.0703], ["N", 0.3333, 0.6667, 0.0703], ["N", 0.3333, 0.1667, 0.0703], ["N", 0.5, 0.5, 0.0703], ["N", 0.6667, 0.8333, 0.0703], ["N", 0.5, 0.0, 0.0703], ["N", 0.6667, 0.3333, 0.0703], ["N", 0.8333, 0.6667, 0.0703], ["N", 0.8333, 0.1667, 0.0703], ["Ga", 0.0, 0.5, 0.1127], ["Ga", 0.1667, 0.8333, 0.1127], ["Ga", 0.0, 0.0, 0.1127], ["Ga", 0.1667, 0.3333, 0.1127], ["Ga", 0.3333, 0.6667, 0.1127], ["Ga", 0.3333, 0.1667, 0.1127], ["Ga", 0.5, 0.5, 0.1127], ["Ga", 0.6667, 0.8333, 0.1127], ["Ga", 0.5, 0.0, 0.1127], ["Ga", 0.6667, 0.3333, 0.1127], ["Ga", 0.8333, 0.6667, 0.1127], ["Ga", 0.8333, 0.1667, 0.1127], ["N", 0.1667, 0.6667, 0.1266], ["N", 0.3333, 1.0, 0.1266], ["N", 0.1667, 0.1667, 0.1266], ["N", 0.3333, 0.5, 0.1266], ["N", 0.5, 0.8333, 0.1266], ["N", 0.5, 0.3333, 0.1266], ["N", 0.6667, 0.6667, 0.1266], ["N", 0.8333, 1.0, 0.1266], ["N", 0.6667, 0.1667, 0.1266], ["N", 0.8333, 0.5, 0.1266], ["N", 0.0, 0.8333, 0.1266], ["N", 1.0, 0.3333, 0.1266], ["Ga", 0.1667, 0.6667, 0.1691], ["Ga", 0.3333, 1.0, 0.1691], ["Ga", 0.1667, 0.1667, 0.1691], ["Ga", 0.3333, 0.5, 0.1691], ["Ga", 0.5, 0.8333, 0.1691], ["Ga", 0.5, 0.3333, 0.1691], ["Ga", 0.6667, 0.6667, 0.1691], ["Ga", 0.8333, 1.0, 0.1691], ["Ga", 0.6667, 0.1667, 0.1691], ["Ga", 0.8333, 0.5, 0.1691], ["Ga", 0.0, 0.8333, 0.1691], ["Ga", 1.0, 0.3333, 0.1691], ["N", 0.0, 0.5, 0.183], ["N", 0.1667, 0.8333, 0.183], ["N", 0.0, 0.0, 0.183], ["N", 0.1667, 0.3333, 0.183], ["N", 0.3333, 0.6667, 0.183], ["N", 0.3333, 0.1667, 0.183], ["N", 0.5, 0.5, 0.183], ["N", 0.6667, 0.8333, 0.183], ["N", 0.5, 0.0, 0.183], ["N", 0.6667, 0.3333, 0.183], ["N", 0.8333, 0.6667, 0.183], ["N", 0.8333, 0.1667, 0.183], ["Ga", 0.0, 0.5, 0.2255], ["Ga", 0.1667, 0.8333, 0.2255], ["Ga", 0.0, 0.0, 0.2255], ["Ga", 0.1667, 0.3333, 0.2255], ["Ga", 0.3333, 0.6667, 0.2255], ["Ga", 0.3333, 0.1667, 0.2255], ["Ga", 0.5, 0.5, 0.2255], ["Ga", 0.6667, 0.8333, 0.2255], ["Ga", 0.5, 0.0, 0.2255], ["Ga", 0.6667, 0.3333, 0.2255], ["Ga", 0.8333, 0.6667, 0.2255], ["Ga", 0.8333, 0.1667, 0.2255], ["N", 0.1667, 0.6667, 0.2394], ["N", 0.3333, 1.0, 0.2394], ["N", 0.1667, 0.1667, 0.2394], ["N", 0.3333, 0.5, 0.2394], ["N", 0.5, 0.8333, 0.2394], ["N", 0.5, 0.3333, 0.2394], ["N", 0.6667, 0.6667, 0.2394], ["N", 0.8333, 1.0, 0.2394], ["N", 0.6667, 0.1667, 0.2394], ["N", 0.8333, 0.5, 0.2394], ["N", 0.0, 0.8333, 0.2394], ["N", 1.0, 0.3333, 0.2394], ["H", 0.3333, 1.0, 0.2615], ["H", 0.1667, 0.1667, 0.2615], ["H", 0.3333, 0.5, 0.2615], ["H", 0.5, 0.8333, 0.2615], ["H", 0.6667, 0.6667, 0.2615], ["H", 0.6667, 0.1667, 0.2615], ["H", 0.8333, 0.5, 0.2615], ["H", 0.0, 0.8333, 0.2615], ["H", 1.0, 0.3333, 0.2615], ["Ta", 0.8237, 0.0239, 0.8177], ["O", 0.4932, 0.2878, 0.852], ["O", 0.9534, 0.9498, 0.9099], ["O", 0.3069, 0.9885, 0.725], ["Si", 0.2642, 0.8483, 0.7056], ["Ta", 0.2473, 0.3632, 0.7735], ["N", 0.9789, 0.7178, 0.8432], ["O", 0.6748, 0.9518, 0.9128], ["Ta", 0.6432, 0.4482, 0.8719], ["N", 0.2632, 0.221, 0.7491], ["O", 0.2112, 0.0707, 0.9034], ["N", 0.4615, 0.7685, 0.7616], ["O", 0.1342, 0.2874, 0.6501], ["O", 0.9803, 0.4446, 0.6479], ["Si", 0.1151, 0.0852, 0.8185], ["O", 0.194, 0.2458, 0.8063], ["O", 0.5135, 0.0029, 0.6449], ["O", 0.7089, 0.8709, 0.8409], ["O", 0.3144, 0.1907, 0.6473], ["Ta", 0.8418, 0.0154, 0.9353], ["O", 0.4191, 0.8058, 0.8253], ["O", 0.2663, 0.0967, 0.9606], ["N", 0.707, 0.0038, 0.783], ["N", 0.1513, 0.8155, 0.9592], ["Ta", 0.9796, 0.6393, 0.8794], ["N", 0.171, 0.1407, 0.6959], ["N", 0.7157, 0.7579, 0.7725], ["Si", 0.4692, 0.8566, 0.6605], ["O", 0.9785, 0.7301, 0.6405], ["Si", 0.1072, 0.5319, 0.7294], ["Ta", 0.3635, 0.7916, 0.8715], ["O", 0.5191, 0.9753, 0.9616], ["O", 0.5064, 0.2973, 0.7029], ["O", 0.9657, 0.9388, 0.7447], ["N", 0.2317, 0.7032, 0.7243], ["N", 0.2392, 0.3652, 0.9572], ["Ta", 0.9204, 0.3003, 0.6752], ["O", 0.7909, 0.5663, 0.9025], ["O", 0.2529, 0.5127, 0.8009], ["O", 0.6584, 0.6144, 0.8577], ["O", 0.7707, 0.3089, 0.6915], ["O", 0.8125, 0.6525, 0.9608], ["O", 0.9358, 0.1554, 0.7031], ["Si", 0.3709, 0.6748, 0.7313], ["Si", 0.1614, 0.158, 0.659], ["O", 0.5337, 0.6325, 0.8145], ["O", 0.6948, 0.8623, 0.9611], ["Si", 0.6862, 0.1458, 0.7934], ["O", 0.8606, 0.1509, 0.9612], ["O", 0.8651, 0.815, 0.6847], ["O", 0.0636, 0.4317, 0.7025], ["O", 0.0571, 0.2603, 0.7575], ["O", 0.4524, 0.4871, 0.7689], ["O", 0.0235, 0.0951, 0.8471], ["Ta", 0.6667, 0.76, 0.6912], ["O", 0.4883, 0.6508, 0.9304], ["Ta", 0.0816, 0.121, 0.8882], ["Ta", 0.1257, 0.9566, 0.9384], ["Ta", 0.3219, 0.7006, 0.7952], ["N", 0.9614, 0.1834, 0.906], ["Ta", 0.802, 0.4655, 0.7664], ["O", 0.1636, 0.7235, 0.7976], ["O", 0.2383, 0.5331, 0.913], ["O", 0.8296, 0.1561, 0.6481], ["O", 0.7264, 0.2707, 0.7701], ["O", 0.3335, 0.721, 0.6469], ["O", 0.4222, 0.9867, 0.8632], ["O", 0.1777, 0.6812, 0.8655], ["N", 0.36, 0.8146, 0.9117], ["Ta", 0.6829, 0.4986, 0.9405], ["Si", 0.9652, 0.748, 0.6757], ["O", 0.5292, 0.4135, 0.9076], ["Ta", 0.4176, 0.1069, 0.8359], ["Si", 0.589, 0.7042, 0.8461], ["Ta", 0.3327, 0.1687, 0.7173], ["O", 0.9858, 0.9802, 0.9612], ["O", 0.0395, 0.0125, 0.6457], ["Si", 0.596, 0.5907, 0.7862], ["O", 0.6906, 0.3568, 0.9591], ["N", 0.8095, 0.2016, 0.8214], ["Si", 0.8874, 0.3726, 0.837], ["O", 0.0746, 0.7768, 0.9083], ["O", 0.4731, 0.6957, 0.8682], ["O", 0.9387, 0.72, 0.7819], ["N", 0.2347, 0.0408, 0.8253], ["O", 0.9836, 0.5115, 0.7508], ["N", 0.7911, 0.4197, 0.8586], ["N", 0.612, 0.8233, 0.6569], ["Ta", 0.3567, 0.4523, 0.9275], ["O", 0.0478, 0.5292, 0.9622], ["O", 0.6807, 0.5067, 0.7912], ["Ta", 0.6922, 0.4354, 0.6872], ["Ta", 0.512, 0.8354, 0.9373], ["O", 0.7252, 0.4754, 0.7333], ["Si", 0.0071, 0.6734, 0.8106], ["Ta", 0.0691, 0.3845, 0.8942], ["O", 0.3262, 0.6997, 0.9622], ["Ta", 0.0444, 0.127, 0.7289], ["O", 0.521, 0.4792, 0.96], ["O", 0.5296, 0.1048, 0.8043], ["O", 0.8826, 0.5911, 0.6885], ["O", 0.2435, 0.5142, 0.7442], ["O", 0.0089, 0.514, 0.9077], ["O", 0.6937, 0.884, 0.7254], ["Si", 0.6425, 0.8577, 0.7592], ["O", 0.6315, 0.5769, 0.6847], ["O", 0.2236, 0.3197, 0.8919], ["N", 0.9594, 0.9769, 0.8001], ["O", 0.1288, 0.8263, 0.6868], ["Si", 0.8975, 0.8439, 0.7742], ["N", 0.0261, 0.3923, 0.8558], ["O", 0.4685, 0.6641, 0.7074], ["Ta", 0.1654, 0.6697, 0.9371], ["O", 0.4142, 0.8837, 0.6915], ["O", 0.6641, 0.3967, 0.6475], ["O", 0.9237, 0.4939, 0.8081]]}, "definitions": "The barrier for holes is the channel's valence edge less the insulator's, and that for electrons is the insulator's conduction edge less the channel's. By our own rule, the glass's valence edge passes over one filled level for every 20 anions, which in oxides usually puts it 0.2 to 0.7 eV under the highest, and with nitrogen can put it further. Its conduction edge passes over up to as many empty levels that are spread over fewer than ten atoms.", "notes_on_the_results": {"known_limit": "Against 12 measured cases on GaN and SiC, ten of this method's conduction edges were within about 0.8 eV, as often high as low. MgO's was about 3 eV too low, and that of an oxide of Al and Ti 1.5 eV too high. So a change in the barrier for electrons between insulators was no better than predicting none. "}, "run_times": ["r²SCAN and HSE06 on the channel's crystal (4 atoms): 11 s on 16 vCPUs (Intel Xeon).", "melt, quench and vibrations of the glass with PET-MAD, 6 runs (108 atoms): 2,332 to 2,418 s each on 4 vCPUs (AMD EPYC).", "r²SCAN relaxation of the glass in the DFT code, 6 runs (108 atoms): 131 to 541 s each on 16 vCPUs (AMD EPYC).", "levels of the glass in the DFT code, once with HSE06 and twice with dielectric-dependent PBE0, 6 runs (108 atoms): 228 to 538 s each on 16 vCPUs (AMD EPYC, Intel Xeon).", "melt and quench of the insulator on the channel with PET-MAD, 10 runs (284 atoms): 704 to 1,969 s each on 16 vCPUs (AMD EPYC, Intel Xeon).", "r²SCAN relaxation of the stack in the DFT code, 10 runs (374 atoms): 364 to 1,286 s each on 16 vCPUs (AMD EPYC, Intel Xeon)."]}